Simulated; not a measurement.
{"formula": "ZrMoAl", "space_group": "Imma", "property": "relaxed structure and formation energy", "method": {"name": "r²SCAN", "program": "dft", "known_error": "On alloys and other crystals with few anions or none in our tests, it missed measured formation enthalpies by 0.05 eV per atom and volumes by 1.5% on average. Its competing phases and elements may have used any of our builds. Put on one zero, their energies agreed within 0.13 meV per atom in nine of ten, but about one magnetic run in fifty ended in another state."}, "notes": ["A learned potential took the relaxation's first steps, and DFT finished it. No distortion of lower symmetry was looked for, except any that an order of spins or orbitals brings, so the crystal may be unstable against one.", "The hull is built from a list of measured and predicted phases of these elements, in the same method. Most of those were relaxed by a learned potential and then loosely by DFT, which in a few left the potential's cell as it was.", "In our tests the cohesive energies of 22 transition metals missed by 0.4 eV per atom on average, and a compound carries its elements' errors in proportion.", "The states at the Fermi level are averaged over about 0.1 eV.", "The formation energy is relative to ω-Zr (lower in r²SCAN than its usual form), bcc Mo and fcc Al."], "values": {"formation_energy_eV_per_atom": -0.362, "energy_above_hull_meV_per_atom": 28, "cohesive_energy_eV_per_atom": 5.33, "band_gap_eV": 0.0, "states_at_fermi_level_per_eV_per_atom": 0.83, "unenhanced_sommerfeld_coefficient_mJ_per_K2_per_mol_of_atoms": 1.96, "density_g_per_cm3": 6.63, "volume_Å3_per_atom": 17.89, "magnetic_order": "none", "dimensions_of_bonding": 3, "is_polar": false, "nearest_neighbours_Å": {"Mo–Mo": 2.63, "Mo–Al": 2.67, "Zr–Al": 3.09}, "neighbours": {"Zr": "6 Al (4 at 3.09 and 2 at 3.19 Å), 6 Mo (2 at 3.09 and 4 at 3.16 Å) and 4 Zr (2 at 3.24 and 2 at 3.30 Å)", "Mo": "2 Mo at 2.63 Å, 4 Al at 2.67 Å and 6 Zr (2 at 3.09 and 4 at 3.16 Å) [icosahedron]", "Al": "4 Mo at 2.67 Å, 2 Al at 2.69 Å and 6 Zr (4 at 3.09 and 2 at 3.19 Å) [icosahedron]"}, "lowest_mixture_of_other_formulas": [{"formula": "Zr4Al3", "space_group": "P6/mmm", "share_of_atoms": 0.518, "formation_energy_eV_per_atom": -0.512, "structure_is_from": "the Materials Project"}, {"formula": "Mo3Al", "space_group": "Pm-3n", "share_of_atoms": 0.37, "formation_energy_eV_per_atom": -0.257, "structure_is_from": "the Materials Project"}, {"formula": "Zr2Mo3Al", "space_group": "P6_3/mmc", "share_of_atoms": 0.111, "formation_energy_eV_per_atom": -0.27, "structure_is_from": "our own calculations"}], "energy_above_that_mixture_meV_per_atom": 28}, "structure": {"cell": {"a": 5.252, "b": 5.39, "c": 7.584}, "sites": [["Zr", "4e", 0, 0.25, 0.6184], ["Mo", "4c", 0.25, 0.25, 0.25], ["Al", "4a", 0, 0, 0]], "relaxed_in": "r²SCAN", "before_relaxation": {"source": "a calculated one from the Alexandria database", "space_group": "Imma", "cell": {"a": 5.28, "b": 5.409, "c": 7.574}, "sites": [["Zr", "4e", 0, 0.25, 0.6185], ["Mo", "4c", 0.25, 0.25, 0.25], ["Al", "4a", 0, 0, 0]]}}, "notes_on_the_results": {"notes": ["Another structure of this formula, one from the Materials Project in space group Amm2, lies 6 meV per atom below the crystal. That structure has a formation energy of −0.368 eV per atom and 17.9 Å³ per atom, and is listed with 12 atoms in its primitive cell. On its own mesh of k-points, that structure's gap is zero in r²SCAN.", "No lower state came from starting with parallel or opposed spins. The first, coarse run had moments, which died in the relaxation."]}, "run_times": {"relaxation_and_ground_state": ["The learned potential PET-MAD, first guess at the structure, which DFT may not use (6 atoms): 10 s on 4 vCPUs (AMD EPYC).", "r²SCAN single point, 15 runs: from 6 s (6 atoms, 300 k-points, light settings) to 28 s (12 atoms, 150 k-points, spin-polarised, light settings) on 4 vCPUs (AMD EPYC), summing to 3.2 min.", "r²SCAN single point, 3 runs (12 atoms, 192 k-points, spin-polarised, light settings): 11 to 12 s each on 16 vCPUs (AMD EPYC), summing to 35 s.", "r²SCAN relaxation, 3 runs (6 atoms): from 9 s (10×10×10 k-mesh, 6 steps) to 13 s (7×7×7 k-mesh, spin-polarised, 5 steps) on 16 vCPUs (AMD EPYC), summing to 35 s.", "r²SCAN single point with band energies (6 atoms, 432 k-points, bands at 322 k-points): 7 s on 16 vCPUs (AMD EPYC).", "Together these used 34 vCPU-minutes."]}}